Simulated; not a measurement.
{"formula": "Sr4Al6O12S", "space_group": "I-43m", "property": "large polarons", "method": {"name": "r²SCAN, by Fröhlich's model and Feynman's solution of it, from the band masses, the Born charges and the vibrations at Γ", "program": "dft", "known_error": "In our tests on six simple semiconductors and halides, the electrons' coupling lay within 20% of the value that follows from measurements in five (listed by Devreese, arXiv:cond-mat/0004497) and was half of it in CuCl (whose measured phonon we took from memory), and holes, edges of d or f bands and compounds of Pb, Bi or Po weren't tested."}, "notes": ["Masses are in electron masses, at the polar phonons' energy from each band edge, and α is the Fröhlich coupling. The model leaves out short-range forces, which can trap a carrier whatever its α.", "The remaining notes are on the crystal's structure and ground state.", "The gap in r²SCAN is typically 20 to 30% too narrow, by our tests."], "values": {"electron_frohlich_coupling": 3.78, "electron_polaron_binding_meV": 143, "electron_polaron_mass_m_e": 1.0, "hole_frohlich_coupling": null, "hole_polaron_binding_meV": null, "hole_polaron_mass_m_e": null, "mean_longitudinal_polar_phonon_meV": 36}, "structure": {"cell": {"a": 9.273}, "sites": [["Sr", "8c", 0.1848, 0.1848, 0.1848], ["Al", "12d", 0.25, 0.5, 0], ["O", "24g", 0.1522, 0.1522, 0.4474], ["S", "2a", 0, 0, 0]], "relaxed_in": "r²SCAN", "starting_structure": "a calculated one from the Materials Project"}, "ground_state": {"method": "r²SCAN", "program": "dft", "energy_above_hull_meV_per_atom": 9, "magnetic_order": "none"}, "notes_on_the_results": {"notes": ["ε∞ is 2.68 and ε₀ is 9.27, and 1/ε∞ − 1/ε₀, as a mean over directions, is 0.265. The longitudinal polar modes that screen most lie between 10 and 115 meV. One mean stands for them only roughly.", "Electrons, at Γ: the conductivity mass is 0.43, and α uses ⟨√m⟩² = 0.43. Summed over the polar modes, α is 3.78, and with a mean phonon of 36 meV the length √(ħ/2mω) is 15.7 Å. The polaron is bound by 143 meV, and its mass is 1.0.", "Holes, at N: their bands are flat in some direction, so they have no mass, and the model doesn't apply."]}, "run_times": {"this_property": ["r²SCAN DFPT Γ-point phonons, permittivity and Born charges with their ground state (23 atoms, 3×3×3 k-mesh, 4×4×4 k-mesh for the field's response in a reduced basis): 2.2 min on 16 vCPUs (AMD EPYC).", "r²SCAN single point with band energies, 2 runs (23 atoms, 3×3×3 k-mesh, bands at 49 k-points): 8 to 12 s each on 16 vCPUs (AMD EPYC).", "Together these used 41 vCPU-minutes."]}}